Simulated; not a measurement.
{"formula": "La3MoO7", "space_group": "P2_12_12_1", "property": "electric field gradients and quadrupole couplings", "method": {"name": "r²SCAN+U (U = 2.7 eV on Mo)", "program": "dft", "known_error": "In our tests on 74 crystals, none a known magnet or with a U, 83 quadrupole couplings lay typically 10% from the measured ones, but small ones can be far off, and in four salts with nearly degenerate d orbitals Fe's Mössbauer splittings were mostly 1.6 to 3 times too large."}, "notes": ["The gradients are for atoms at rest. Vzz is the tensor's principal value of largest size. A coupling is the size of eQVzz/h, for the isotope's tabulated quadrupole moment Q (Stone, IAEA, INDC(NDS)-0833, 2021). A site's number counts its element's sites in the structure's order.", "The gradients are those of the magnetic state, whose order, uneven filling of the orbitals or slight distortion can give a site a gradient or an asymmetry that the structure's symmetry forbids. Where it makes a site's atoms differ, the largest is given. An NQR line leaves out the hyperfine field of that order, which would split it.", "The remaining notes are on the crystal's structure and ground state.", "The gap in r²SCAN+U may be too narrow, but a U on Mo or W can also open a gap in a crystal that is really a metal.", "r²SCAN+U can choose the wrong magnetic order, or give one to a crystal that really has none.", "A U can give moments to a compound with one d electron that really has none, as it does the metal SrVO₃, and VO₂, whose ions really pair."], "caution": "Some of these results are doubtful; see the notes after them.", "values": {"sites": {"La1": {"Vzz_1e21_V_per_m2": 19.6, "asymmetry": 0.84, "Vzz_axis": "at 50° to its shortest bond (to O)", "isotope": "139La", "quadrupole_coupling_size_MHz": 97.4, "highest_NQR_line_MHz": 19.3}, "La2": {"Vzz_1e21_V_per_m2": -19.4, "asymmetry": 0.41, "Vzz_axis": "at 28° to its shortest bond (to O)", "isotope": "139La", "quadrupole_coupling_size_MHz": 96.9, "highest_NQR_line_MHz": 20.4}, "La3": {"Vzz_1e21_V_per_m2": 15.7, "asymmetry": 0.97, "Vzz_axis": "at 84° to its shortest bond (to O)", "isotope": "139La", "quadrupole_coupling_size_MHz": 78.1, "highest_NQR_line_MHz": 15.1}, "Mo": {"Vzz_1e21_V_per_m2": -1.85, "asymmetry": 0.53, "isotope": "95Mo", "quadrupole_coupling_size_MHz": 0.986, "highest_NQR_line_MHz": 0.282}, "O1": {"Vzz_1e21_V_per_m2": -0.81, "asymmetry": 0.99, "isotope": "17O", "quadrupole_coupling_size_MHz": 0.502, "highest_NQR_line_MHz": 0.133}, "O2": {"Vzz_1e21_V_per_m2": 1.8, "asymmetry": 0.76, "isotope": "17O", "quadrupole_coupling_size_MHz": 1.12, "highest_NQR_line_MHz": 0.307}, "O3": {"Vzz_1e21_V_per_m2": -4.34, "asymmetry": 0.99, "isotope": "17O", "quadrupole_coupling_size_MHz": 2.69, "highest_NQR_line_MHz": 0.712}, "O4": {"Vzz_1e21_V_per_m2": -2.03, "asymmetry": 0.97, "isotope": "17O", "quadrupole_coupling_size_MHz": 1.25, "highest_NQR_line_MHz": 0.333}, "O5": {"Vzz_1e21_V_per_m2": 1.13, "asymmetry": 0.2, "isotope": "17O", "quadrupole_coupling_size_MHz": 0.698, "highest_NQR_line_MHz": 0.208}, "O6": {"Vzz_1e21_V_per_m2": -4.08, "asymmetry": 0.63, "isotope": "17O", "quadrupole_coupling_size_MHz": 2.53, "highest_NQR_line_MHz": 0.711}, "O7": {"Vzz_1e21_V_per_m2": 3.56, "asymmetry": 0.33, "isotope": "17O", "quadrupole_coupling_size_MHz": 2.2, "highest_NQR_line_MHz": 0.647}}}, "structure": {"cell": {"a": 7.652, "b": 7.738, "c": 11.098}, "sites": [["La", "4a", 0.0294, 0.0093, 0.2462], ["La", "4a", 0.1919, 0.2539, 0.5198], ["La", "4a", 0.2012, 0.2445, 0.9656], ["Mo", "4a", 0.0028, 0.4988, 0.7499], ["O", "4a", 0.0105, 0.7617, 0.3813], ["O", "4a", 0.039, 0.748, 0.118], ["O", "4a", 0.0758, 0.2555, 0.7422], ["O", "4a", 0.1279, 0.5534, 0.6113], ["O", "4a", 0.175, 0.9653, 0.6293], ["O", "4a", 0.1922, 0.5313, 0.8695], ["O", "4a", 0.2112, 0.9623, 0.871]], "relaxed_in": "r²SCAN+U (U = 2.7 eV on Mo)", "starting_structure": "a calculated one from the Materials Project"}, "ground_state": {"method": "r²SCAN+U", "program": "dft", "energy_above_hull_meV_per_atom": 0, "magnetic_order": "antiferromagnetic"}, "notes_on_the_results": {"notes": ["Where the asymmetry is near 1, Vzz's sign and axis say little.", "The remaining notes are on the crystal's structure and ground state.", "The electrons with a U may settle in several states, and this is the lowest that a search found in this cell."]}, "run_times": {"this_property": ["r²SCAN+U single point with electric field gradients (44 atoms, 72 k-points, spin-polarised): 3.4 min on 16 vCPUs (Intel Xeon)."]}}